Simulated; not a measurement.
{"property": "core-level binding energies and their shifts (XPS)", "surface": "Ir(111), with a quarter layer of O in fcc hollows (2×2)", "species": "Si2H6 (disilane), after a reaction on the surface. It is split into HOSi (with O from the slab, bonded to the surface's Ir), 4 × H (bonded to the surface's Ir) and SiH (bonded to the surface's Ir and O). Within the adsorbate 4 Si–H and 1 Si–Si bonds opened. Within the slab 3 Ir–O bonds opened.", "structure_from": "r²SCAN+rVV10 in our DFT code relaxed it, after a search with a learned potential. That search was for the whole adsorbate and met this product on the way, so other products may lie lower, and the barrier to it wasn't calculated. In that functional it lies at -7.27 eV from the clean slab and the free adsorbate.", "series": ["Core levels of the products of the adsorption of Si2H6 on metals with adsorbed O, changing the metal, with its usual cover of O"], "slab": "The slab was cut from the bulk crystal, with 4 atomic layers. The lowest 2 are held at the bulk's places. Here its cell has 64 Ir, 4 O, 2 Si and 6 H in all, on 1.02 nm², which makes 0.98 of the added species per nm².", "definition": "A binding energy is the energy that takes one electron out of that atom's core shell, with the other electrons relaxed and the nuclei held, as in the main line of an X-ray photoelectron spectrum (XPS). It counts from the Fermi level. For a shift from a gas, the clean face's work function is added. A shift is this line less the other, so that a positive one is a higher binding energy. Its initial-state part is the change in the depth of the shell's Kohn–Sham level without a hole, and its final-state part is the rest, which is negative where the hole is better screened. Satellites, multiplets and vibrations are left out.", "method": "Plane-wave PAW DFT in VASP 6.6.1, in r²SCAN, RPBE and PBEsol, all on that one structure, with a cutoff of 450 eV, real-space projectors, Gaussian smearing of 0.15 eV, a shifted 3×3 mesh, and the Coulomb kernel cut off across the vacuum. The PAW files are Ir, O, Si_GW and H. Each energy is the difference of two self-consistent total energies, with and without the hole (ΔSCF). The hole is spherical and has no spin, and the rest of the core is frozen. The runs have no spin. The electron goes to the Fermi level. Our own classical correction, for a charge and its mirror image with the calculated dipole, takes out the repulsion of the hole's periodic images. Charges are Bader's, from critic2, and count the hole's own. They're only a rough guide to a shift, since a hole makes its atom's basin swell, and the border between two atoms of one element moves easily. So a species' gain of Bader electrons overstates what the hole draws from the slab, most of all where its atom is bonded to the surface. A bond here is a distance within about 0.4 Å of the sum of two covalent radii. For H that is 0.3 Å, so a line's fragment may be named without an H that bridges to the surface.", "scale": "The calculation gives only differences, so each functional is made to match one measured line of each element, which no shift depends on: Si 2p3/2 at 107.1 eV in SiH4 gas (our estimate from the 107.3 eV that Ozaki et al., 2016 give for Si 2p, which we take for the doublet's centre); Ir 4f7/2 at 60.8 eV from the Fermi level in iridium (as given by the X-Ray Data Booklet); O 1s at 539.9 eV in H2O gas (as given by Ozaki et al., 2016).", "known_errors": "Our lab check was on faces of metals, clean and with atoms or small molecules. r²SCAN missed 19 measured shifts of the substrate's own top atoms by 0.07 eV on average, or 20% of their mean size (RPBE by 0.06 eV and PBEsol by 0.06 eV), and by 0.1 at most, and had the right sign in 15 of the 15 of 0.2 eV or more. It missed 34 binding energies by 0.20 eV on average, or 0.05% (RPBE by 0.26 eV and PBEsol by 0.27 eV), and by 0.7 at most. In a change of those from one species or surface to another it missed by 0.29 eV, or 23% of the changes' mean size. That met our own marks. It had no case like this one, with such a species on this sort of substrate, so these values' errors may be larger. On the molecules by which we chose the PAW files, r²SCAN's shifts differed on average from those of all-electron PySCF, whose whole core relaxes, by 0.18 eV for Si (7%; 6 molecules; 0.11 eV in the final-state part alone) and 0.03 eV for O (2%; 8 molecules; 0.05 eV in the final-state part alone). No all-electron calculation has tested the frozen core of Ir. In tests on Al, Cu or Ru, a line moved by 0.02 eV on average and 0.07 at most with the holes twice as far apart, at the same coverage (6 holes, in PBEsol); by 0.01 eV on average and 0.02 at most with a finer k-mesh (6 holes, in PBEsol); by 0.04 eV on average and 0.14 at most with a cutoff of 600 eV and exact projectors (6 holes, in r²SCAN). At the top of a tall species the holes' distance moved one by 0.11 eV. No thicker slab of a metal was tested. No shift of a surface species from a free molecule was checked against measurements, and such a one also has the error of the face's vacuum level. The lines are for this coverage, and include the field of the species in the other cells. In three PBEsol tests outside metals, a quarter of the coverage moved a line by 0.14 to 0.37 eV, or 14 to 27% of the species' change to the vacuum level. A line also depends on its structure: bonds 0.02 Å shorter moved one molecule's Hf 4f by 0.22 eV.", "substrate": {"about": "Its own lines are of a hole in a supercell of 64 atoms of the bulk crystal, at the slab's calculated lattice. The scales' crystals have lattices of their own, so even a pure metal's line can differ a little from the one that sets its scale.", "binding_energy_eV": {"Ir 4f7/2": {"r²SCAN": 60.81, "RPBE": 60.81, "PBEsol": 60.81}}, "clean_face's_work_function_eV": {"r²SCAN": 5.71, "RPBE": 5.47, "PBEsol": 5.73}, "work_function_with_the_species_in_r²SCAN_eV": 5.22}, "lines": [{"line": "Si 2p3/2", "atom": "Si1", "which_is": "Si in SiH, bonded to H, and to O and 3 Ir of the surface", "atoms_like_it_with_itself": 2, "bond_lengths_ang": {"H": [1.48], "surface O": [1.68], "surface Ir": [2.36, 2.36, 2.74]}, "height_over_the_clean_face's_outermost_heavy_atom_ang": 0.7, "binding_energy_eV": {"r²SCAN": 100.59, "RPBE": 100.59, "PBEsol": 100.6}, "shifts": [{"from": "free Si2H6's Si bonded to 3 H and Si", "eV": {"r²SCAN": -0.27, "RPBE": -0.52, "PBEsol": -0.29}, "initial-state_part_in_r²SCAN_eV": 2.52, "final-state_part_in_r²SCAN_eV": -2.79}], "in_r²SCAN": {"bader_charge_without_and_with_the_hole_e": [2.42, 1.38], "species'_gain_of_bader_electrons_with_the_hole": 1.74, "correction_for_the_hole's_images_already_included_eV": -0.01}}, {"line": "Ir 4f7/2", "atom": "Ir2", "which_is": "surface Ir bonded to H and 9 Ir, and to Si of the species", "atoms_like_it_with_itself": 4, "bond_lengths_ang": {"H": [1.59], "Ir": "2.70 to 2.84", "species Si": [2.36]}, "height_over_the_clean_face's_outermost_heavy_atom_ang": -1.1, "binding_energy_eV": {"r²SCAN": 60.73, "RPBE": 60.71, "PBEsol": 60.68}, "shifts": [{"from": "the substrate's own line", "eV": {"r²SCAN": -0.07, "RPBE": -0.1, "PBEsol": -0.13}, "initial-state_part_in_r²SCAN_eV": -0.4, "final-state_part_in_r²SCAN_eV": 0.33}], "in_r²SCAN": {"bader_charge_without_and_with_the_hole_e": [-0.41, -0.53], "range_of_the_like_atoms'_initial-state_shifts_from_this_one_eV": [-0.01, 0.2], "correction_for_the_hole's_images_already_included_eV": 0.0}}, {"line": "O 1s", "atom": "O3", "which_is": "surface O bonded to 2 Si of the species", "atoms_like_it_with_itself": 1, "bond_lengths_ang": {"species Si": [1.68, 1.68]}, "height_over_the_clean_face's_outermost_heavy_atom_ang": 1.3, "binding_energy_eV": {"r²SCAN": 530.73, "RPBE": 530.72, "PBEsol": 530.86}, "in_r²SCAN": {"bader_charge_without_and_with_the_hole_e": [-1.58, -0.97], "correction_for_the_hole's_images_already_included_eV": -0.02}}, {"line": "Ir 4f7/2", "atom": "Ir4", "which_is": "surface Ir bonded to 9 Ir, and to 2 Si of the species", "atoms_like_it_with_itself": 1, "bond_lengths_ang": {"Ir": "2.62 to 2.85", "species Si": [2.72, 2.74]}, "height_over_the_clean_face's_outermost_heavy_atom_ang": -1.3, "binding_energy_eV": {"r²SCAN": 60.37, "RPBE": 60.38, "PBEsol": 60.39}, "shifts": [{"from": "the substrate's own line", "eV": {"r²SCAN": -0.44, "RPBE": -0.43, "PBEsol": -0.42}, "initial-state_part_in_r²SCAN_eV": -0.44, "final-state_part_in_r²SCAN_eV": 0.0}], "in_r²SCAN": {"bader_charge_without_and_with_the_hole_e": [-0.08, -0.23], "correction_for_the_hole's_images_already_included_eV": 0.0}}], "agreement_of_the_functionals": {"shifts_whose_sign_they_agree_on": 2, "shifts_whose_sign_they_disagree_on": 0, "other_shifts_within_0.1_eV_of_zero_in_one_or_more": 1, "their_mean_span": "0.10 eV, or 39% of the shifts' mean size"}, "clean_face's_top_atoms'_binding_energies_in_r²SCAN_eV": ["O bonded to 3 Ir, 0.0 Å deep: 530.22", "Ir bonded to O and 9 Ir, 1.2 Å deep: 60.71", "Ir bonded to 9 Ir, 1.3 Å deep: 60.08", "Ir bonded to 12 Ir, 3.4 Å deep: 60.88"], "structure": {"about": "In Å, with z along the outward normal. The atoms with lines are numbered, and the rest of the species and the slab's nearest atoms follow.", "cell_ang": [[10.844, 0.0, 0.0], [-5.422, 9.391, 0.0], [0.0, 0.0, 20.0]], "atoms": ["Si1 0.00 0.00 0.00", "Ir2 -1.23 4.14 -1.79", "O3 -0.39 1.51 0.61", "Ir4 0.15 1.83 -2.03", "H 0.13 -0.81 1.23", "Si -1.49 2.62 -0.01", "H -2.13 3.14 1.22", "H -1.12 4.75 -0.33", "H -3.14 1.46 -0.34", "H -1.84 -0.82 -0.34", "H 2.04 -0.70 -0.32", "Ir -2.69 1.77 -1.85", "Ir -1.33 -0.60 -1.85", "Ir 1.45 -0.53 -1.78", "Ir 1.46 2.58 -4.17", "Ir 2.80 1.83 -1.96", "Ir -1.26 2.58 -4.16", "Ir 1.48 4.13 -1.95", "Ir 0.09 0.24 -4.17", "Ir 0.06 6.51 -1.94", "Ir -2.59 6.51 -1.93", "Ir -4.01 4.13 -1.95", "Ir -2.60 4.92 -4.16", "Ir 0.09 4.92 -4.18", "O 1.45 5.72 -0.67", "O -3.97 5.71 -0.66", "Ir -5.35 6.47 -1.95"]}, "run_times": ["the ground state of a slab in VASP, in PBEsol and then RPBE and then r²SCAN (76 atoms): 2,274 s on 16 vCPUs (AMD EPYC).", "a core hole of a slab in VASP, in PBEsol and then RPBE and then r²SCAN, 4 runs (76 atoms): 1,462 to 3,393 s each on 16 vCPUs (AMD EPYC)."]}